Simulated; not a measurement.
{"formula": "Y3Si4", "space_group": "Cmcm", "property": "Raman spectrum", "method": {"name": "harmonic modes at Γ, from force constants by perturbation theory in r²SCAN", "program": "The DFT code, with our own scripts for the modes and their symmetries", "known_error": "In our tests on 8 metals, half of 23 measured Raman lines were met within 2.1%, but three were 13 to 15% off."}, "notes": ["Only a few kinds of bond are examined in naming a mode's motion, so it may also stretch others.", "The lines' areas aren't calculated.", "The k-points can move a metal's low modes far: in our tests a denser mesh raised one by half in one metal, and made a large imaginary one real in another.", "Wavevectors q are in the reciprocal axes of the conventional cell."], "caution": "Some of these results are doubtful; see the notes after them.", "values": {"lines_allowed_by_symmetry": 18, "strongest_line_cm-1": null, "strongest_line_percent_of_area": null, "strongest_line_efficiency_1e-9_per_cm_per_sr": null, "total_efficiency_1e-9_per_cm_per_sr": null, "lines": [{"frequency_cm-1": 65, "symmetry": "Ag", "kinetic_energy_and_motion": "Y 80%, Si 20%"}, {"frequency_cm-1": 85, "symmetry": "B1g", "kinetic_energy_and_motion": "Y 77%, Si 23%"}, {"frequency_cm-1": 116, "symmetry": "B3g", "kinetic_energy_and_motion": "Y 88%"}, {"frequency_cm-1": 125, "symmetry": "B3g", "kinetic_energy_and_motion": "Y 89%"}, {"frequency_cm-1": 144, "symmetry": "B2g", "kinetic_energy_and_motion": "Y 94%"}, {"frequency_cm-1": 159, "symmetry": "Ag", "kinetic_energy_and_motion": "Y 95%"}, {"frequency_cm-1": 161, "symmetry": "B1g", "kinetic_energy_and_motion": "Y 94%"}, {"frequency_cm-1": 162, "symmetry": "B3g", "kinetic_energy_and_motion": "Y 95%"}, {"frequency_cm-1": 164, "symmetry": "Ag", "kinetic_energy_and_motion": "Y 91%"}, {"frequency_cm-1": 230, "symmetry": "B3g", "kinetic_energy_and_motion": "Si 90%"}, {"frequency_cm-1": 245, "symmetry": "B1g", "kinetic_energy_and_motion": "Si 95%"}, {"frequency_cm-1": 249, "symmetry": "B2g", "kinetic_energy_and_motion": "Si 94%; stretches Si–Si"}, {"frequency_cm-1": 258, "symmetry": "Ag", "kinetic_energy_and_motion": "Si 78%, Y 22%"}, {"frequency_cm-1": 265, "symmetry": "B1g", "kinetic_energy_and_motion": "Si 77%, Y 23%"}, {"frequency_cm-1": 302, "symmetry": "B3g", "kinetic_energy_and_motion": "Si 87%"}, {"frequency_cm-1": 314, "symmetry": "Ag", "kinetic_energy_and_motion": "Si 93%"}, {"frequency_cm-1": 346, "symmetry": "Ag", "kinetic_energy_and_motion": "Si 95%; stretches Si–Si"}, {"frequency_cm-1": 364, "symmetry": "B3g", "kinetic_energy_and_motion": "Si 96%; stretches Si–Si"}], "optical_modes_by_where_symmetry_allows_them": {"Raman": "6Ag + 4B1g + 2B2g + 6B3g", "infrared": "7B1u + 7B2u + 4B3u", "neither Raman nor infrared": "3Au"}}, "structure": {"cell": {"a": 3.995, "b": 10.528, "c": 13.698}, "sites": [["Y", "4c", 0, 0.024, 0.25], ["Y", "8f", 0, 0.3184, 0.0983], ["Si", "4a", 0, 0, 0], ["Si", "4c", 0, 0.7443, 0.25], ["Si", "8f", 0, 0.3938, 0.6068]], "relaxed_in": "r²SCAN", "starting_structure": "a calculated one, made by putting other elements into a structure from the Materials Project or the Crystallography Open Database and relaxing it with the learned potential PET-OMat"}, "ground_state": {"method": "r²SCAN", "program": "dft", "energy_above_hull_meV_per_atom": 43, "magnetic_order": "none"}, "notes_on_the_results": {"notes": ["In r²SCAN the crystal has no gap, so any laser would be in resonance.", "Its harmonic spectrum, by frozen waves, has a mode of 76i cm⁻¹ at q = (1/2, 0, 0), so the crystal may distort at 0 K, and all of this is for the undistorted structure."]}, "run_times": {"this_property": ["r²SCAN DFPT Γ-point phonons with their ground state (14 atoms, 300 k-points): 9.7 min on 16 vCPUs (AMD EPYC)."]}}